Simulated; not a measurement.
{"formula": "TiNiSn", "space_group": "F-43m", "property": "a first look at the mean thermal expansion and, from orthorhombic up, each axis's", "method": {"name": "quasi-harmonic phonons in a learned potential, starting from the crystal as relaxed in r²SCAN", "program": "the learned potential PET-MAD", "settings": {"potential": "PET-MAD"}, "run_in": "PET-MAD", "by_quantity": ["bulk modulus: PET-MAD, Reuss's bound at 300 K, on a structure that the potential relaxed and DFT didn't", "Grüneisen parameter, linear thermal expansion: PET-MAD, quasi-harmonic to first order, on a structure that the potential relaxed and DFT didn't, at 300 K", "heat capacity: PET-MAD, quasi-harmonic to first order, at constant pressure, on a structure that the potential relaxed and DFT didn't, at 300 K", "mean linear thermal expansion: PET-MAD, quasi-harmonic to first order, on a structure that the potential relaxed and DFT didn't"], "in_general": "The potential, not DFT, relaxes the crystal, whose phonons are calculated with it pulled and pushed. Grüneisen's relation gives the expansion, at the volume of 0 K. A potential's phonons can change erratically with strain. Which axis expands most is often wrong. The potential gives the forces and stresses. Our own scripts relax the crystal and take its compliance and force constants by finite differences, phonopy interpolates those, and the scripts sum over the modes.", "caveats": ["This first-order formula was chosen here over the full quasi-harmonic one because it matched measured expansions better, and this crystal may have been among those compared."]}, "values": {"mean_linear_thermal_expansion_at_300_K_by_a_learned_potential_in_10⁻⁶/K": 8.6, "mean_linear_thermal_expansion_from_300_to_1000_K_by_a_learned_potential_in_10⁻⁶/K": 9.1, "mean_Grüneisen_parameter_at_300_K_by_a_learned_potential": 1.36, "thermal_pressure_coefficient_at_300_K_by_a_learned_potential_in_MPa/K": 3.03, "Reuss_bulk_modulus_at_300_K_by_a_learned_potential_in_GPa": "116.1 (and 119.6 at 0 K without vibrations)", "heat_capacity_at_constant_pressure_at_300_K_by_a_learned_potential_in_J/(K·mol_of_atoms)": 23.4, "thermal_expansion_along_a_at_300_K_by_a_learned_potential_in_10⁻⁶/K": 8.6, "thermal_expansion_along_b_at_300_K_by_a_learned_potential_in_10⁻⁶/K": 8.6, "thermal_expansion_along_c_at_300_K_by_a_learned_potential_in_10⁻⁶/K": 8.6}, "structure": {"cell": {"a": 5.905}, "sites": [["Ti", "4a", 0, 0, 0], ["Ni", "4c", 0.25, 0.25, 0.25], ["Sn", "4b", 0.5, 0.5, 0.5]], "relaxed_in": "r²SCAN", "starting_structure": "a calculated one from the Materials Project"}, "notes_on_the_results": {"notes": ["Thermal expansion, quasi-harmonic to first order, in the learned potential PET-MAD, which learned r²SCAN. The potential itself relaxed the crystal, to 17.20 Å³ per atom, and every value here is for that structure, which DFT didn't relax. The phonons are on a dense mesh, with the crystal pulled and pushed a little. It leaves out electrons, spins, defects, melting and other changes of phase, and any anharmonicity beyond the modes' shift with strain.", "At 300 K the mean linear coefficient is 8.6 × 10⁻⁶/K. The mean coefficient is 4.9 at 100 K, 7.8 at 200 K, 8.9 at 400 K, 9.0 at 500 K, 9.2 at 700 K, 9.2 at 1000 K and 9.3 at 1300 K, and averages 9.1 from 300 to 1000 K. The modes and the stiffness are kept as at 0 K, so a real crystal's coefficient usually rises further when hot.", "At 300 K the coefficient is the mean Grüneisen parameter, 1.36, times the heat capacity, 2.22 J/(K cm³), over three times the bulk modulus, 118.1 GPa by Reuss's bound, all at the volume that zero-point motion gives at 0 K. The first two multiply to the thermal pressure coefficient, by which the pressure rises at fixed volume: 3.03 MPa/K.", "The lowest third of the modes, at 108 cm⁻¹ on average and with 70% of their kinetic energy on Sn, have a Grüneisen parameter of 1.05, and add 2.3 × 10⁻⁶/K to the mean coefficient. For the middle third (210 cm⁻¹, 45% on Ti) those are 1.38 and 2.9, and for the highest (252 cm⁻¹, 43% on Ti) 1.70 and 3.4.", "Zero-point motion changes the static crystal's volume by +0.40%, and warming to 300 K by a further +0.50%. That takes the bulk modulus from the static crystal's 119.6 GPa to 116.1. The heat capacity at 300 K is 23.1 J/(K·mol of atoms) at constant volume, and 23.4 at constant pressure."]}, "run_times": {"this_calculation": ["The learned potential PET-MAD, relaxation (3 atoms): 9 s on 4 vCPUs (AMD EPYC).", "The learned potential PET-MAD, relaxation, and quasi-harmonic phonons in supercells (3-atom unit cell): 31 s on 4 vCPUs (AMD EPYC).", "Together these used 2.7 vCPU-minutes."]}}